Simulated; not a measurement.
{"formula": "Ca2Pt4InSb3", "space_group": "P-4m2", "property": "Mössbauer parameters", "of": {"nucleus": "121Sb"}, "method": {"name": "r²SCAN", "program": "dft", "known_error": "In our tests its isomer shifts missed 16 measured ones by 0.5 mm/s on average, and its quadrupole couplings missed 83 measured ones of various elements, three of them Sb's, by 10% in the median."}, "notes": ["The parameters are for atoms at rest. Velocities are for the γ ray of 37.13 keV. The coupling is eQVzz, for the ground level's tabulated quadrupole moment Q of −543 mb (Stone, IAEA, INDC(NDS)-0833, 2021). A site's number counts its element's sites in the structure's order.", "The isomer shift is against InSb, from the density at the nucleus by a straight line that is fitted to the measured shifts of 16 sites. In our tests that line put InSb itself at +0.47 mm/s, and not at zero. How well it ranks similar crystals hasn't been tested.", "Spin–orbit coupling is left out, which can move the gradients at and beside Pt, In and Sb. In our tests it moved some heavy elements' by next to nothing, and Bi's in Bi₂Se₃ by over half."], "caution": "Some of these results are doubtful; see the notes after them.", "values": {"sites": {"Sb1": {"isomer_shift_mm_per_s": 1.27, "quadrupole_coupling_mm_per_s": 2.92, "Vzz_1e21_V_per_m2": -6.66, "asymmetry": 0, "Vzz_axis": "along c"}, "Sb2": {"isomer_shift_mm_per_s": 1.89, "quadrupole_coupling_mm_per_s": 0.51, "Vzz_1e21_V_per_m2": -1.16, "asymmetry": 0.58, "Vzz_axis": "along c (towards a neighbouring Pt)"}}, "mean_isomer_shift_mm_per_s": 1.68}, "structure": {"cell": {"a": 4.531, "c": 10.866}, "sites": [["Ca", "2g", 0, 0.5, 0.2356], ["Pt", "1a", 0, 0, 0], ["Pt", "1b", 0.5, 0.5, 0], ["Pt", "2g", 0, 0.5, 0.633], ["In", "1c", 0.5, 0.5, 0.5], ["Sb", "1d", 0, 0, 0.5], ["Sb", "2g", 0, 0.5, 0.8702]], "relaxed_in": "r²SCAN", "starting_structure": "a calculated one from the Alexandria database"}, "ground_state": {"method": "r²SCAN", "program": "dft", "energy_above_hull_meV_per_atom": 85, "magnetic_order": "none"}, "notes_on_the_results": {"notes": ["At Sb2, a coarser mesh of k-points changes the quadrupole coupling by 0.04 mm/s.", "By Löwdin's projections, Sb1's valence shell holds 1.54 s and 3.42 p electrons, of which the p orbital along the axis of Vzz holds 1.24 electrons, and the two across it 1.09 each on average; Sb2's valence shell holds 1.58 s and 3.56 p electrons, of which the p orbital along the axis of Vzz holds 1.15 electrons, and the two across it 1.20 each on average. These counts move charge from anions to cations, so they compare only between sites with like neighbours, and to about 0.03 electron. In our tests an imbalance of under 0.2 electron followed the gradient poorly. In a few test crystals an s electron was worth about −19 mm/s of shift, and a p electron +1."]}, "run_times": {"this_property": ["r²SCAN single point with electric field gradients (10 atoms, 1,690 k-points): 28 s on 16 vCPUs (AMD EPYC).", "r²SCAN single point with electric field gradients (10 atoms, 784 k-points): 35 s on 4 vCPUs (AMD EPYC).", "r²SCAN single point (10 atoms, 384 k-points): 29 s on 4 vCPUs (AMD EPYC).", "Together these used 12 vCPU-minutes."]}}